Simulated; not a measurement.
{"formula": "Ta2FeRu", "space_group": "Fm-3m", "property": "relaxed structure and formation energy", "method": {"name": "r²SCAN", "program": "our DFT code", "known_error": "On magnetic metals in our tests, it missed measured formation enthalpies by 0.08 eV per atom and volumes by 2% on average. Its competing phases and elements may have used any of our builds. Put on one zero, their energies agreed within 0.13 meV per atom in nine of ten, but about one magnetic run in fifty ended in another state."}, "notes": ["A learned potential took the relaxation's first steps, and DFT finished it. No distortion of lower symmetry was looked for, except any that an order of spins or orbitals brings, so the crystal may be unstable against one.", "The values with spin–orbit coupling rest on a further run, with no atom moved and the spins started along c. All the others leave it out. In our tests on six compounds, our DFT code and VASP differed by 0.01 eV per atom on average in the coupling's effect on the formation energy.", "The hull is built from a list of measured and predicted phases of these elements, in the same method. Most of those were relaxed by a learned potential and then loosely by DFT, which in a few left the potential's cell as it was.", "In our tests the cohesive energies of 22 transition metals missed by 0.4 eV per atom on average, and a compound carries its elements' errors in proportion.", "The states at the Fermi level are averaged over about 0.1 eV.", "The formation energy is relative to bcc Ta, ferromagnetic bcc Fe and hcp Ru.", "Our list of phases has no other structure of this formula, so none was compared.", "The relaxed crystal is itself among the listed phases, one from the Materials Project.", "r²SCAN puts the magnetic metals Cr, Fe and Co too low in energy beside many of their compounds, so one that has been made can seem unstable, most of all where that element is among its competing phases. In our tests, the formation energies of CoSb, Co₂P, Zr₂Co, HfCo₂, FeGe, FeSi and Cr₃Si lay about 0.1 to 0.2 eV per atom above measured ones, but those of Pt's alloys with Cr or Fe (CrPt₃, FePt, FePt₃ and Fe₃Pt) lay about as far below.", "r²SCAN can give a metal moments that are too large, or that the real one lacks, and can choose the wrong order."], "values": {"formation_energy_eV_per_atom": -0.229, "energy_above_hull_meV_per_atom": 41, "cohesive_energy_eV_per_atom": 6.95, "band_gap_eV": 0.0, "states_at_fermi_level_per_eV_per_atom": 0.53, "unenhanced_sommerfeld_coefficient_mJ_per_K2_per_mol_of_atoms": 1.25, "density_g_per_cm3": 14.18, "volume_Å3_per_atom": 15.19, "magnetic_order": "ferromagnetic", "kind_of_order_is_decided_in_this_method": true, "net_moment_μB_per_formula_unit": 1.67, "formation_energy_with_spin_orbit_eV_per_atom": -0.242, "band_gap_with_spin_orbit_eV": 0.0, "states_at_fermi_level_with_spin_orbit_per_eV_per_atom": 0.56, "dimensions_of_bonding": 3, "is_polar": false, "nearest_neighbours_Å": {"Ta–Fe": 2.7, "Ta–Ru": 2.7}, "neighbours": {"Ta": "4 Fe at 2.70 Å, 4 Ru at 2.70 Å and 6 Ta at 3.12 Å", "Fe": "8 Ta at 2.70 Å and 6 Ru at 3.12 Å", "Ru": "8 Ta at 2.70 Å and 6 Fe at 3.12 Å"}, "lowest_mixture_of_other_formulas": [{"formula": "TaFe2", "space_group": "P6_3/mmc", "share_of_atoms": 0.375, "formation_energy_eV_per_atom": -0.083, "structure_is_from": "the Materials Project"}, {"formula": "TaRu", "space_group": "P2/m", "share_of_atoms": 0.375, "formation_energy_eV_per_atom": -0.429, "structure_is_from": "our own calculations"}, {"formula": "Ta3Ru", "space_group": "P4/mmm", "share_of_atoms": 0.25, "formation_energy_eV_per_atom": -0.313, "structure_is_from": "Alexandria"}], "energy_above_that_mixture_meV_per_atom": 41}, "structure": {"cell": {"a": 6.24}, "sites": [["Ta", "8c", 0.25, 0.25, 0.25], ["Fe", "4a", 0, 0, 0], ["Ru", "4b", 0.5, 0.5, 0.5]], "relaxed_in": "r²SCAN", "before_relaxation": {"source": "a calculated one from the Materials Project", "space_group": "Fm-3m", "cell": {"a": 6.272}, "sites": [["Ta", "8c", 0.25, 0.25, 0.25], ["Fe", "4a", 0, 0, 0], ["Ru", "4b", 0.5, 0.5, 0.5]]}}, "run_times": {"relaxation_and_ground_state": ["The learned potential PET-OMat, first guess at the structure, which DFT may not use (4 atoms): 11 s on 4 vCPUs (AMD EPYC).", "Our DFT code, r²SCAN single point, 10 runs: from 3 s (4 atoms, 9×9×9 k-mesh, light settings) to 12 s (8 atoms, 432 k-points, spin-polarised, light settings) on 4 vCPUs (Intel Xeon), summing to 77 s.", "Our DFT code, r²SCAN single point, 4 runs (spin-polarised): from 13 s (16 atoms, 256 k-points, light settings) to 48 s (8 atoms, 1,728 k-points) on 16 vCPUs (Intel Xeon), summing to 2.0 min.", "Our DFT code, r²SCAN relaxation (4 atoms, 9×9×9 k-mesh, spin-polarised, 5 steps): 13 s on 4 vCPUs (Intel Xeon).", "Our DFT code, r²SCAN relaxation, 5 runs (spin-polarised): from 8 s (4 atoms, 3,456 k-points, 2 steps) to 32 s (8 atoms, 1,728 k-points, 4 steps) on 16 vCPUs (Intel Xeon), summing to 84 s.", "Our DFT code, r²SCAN single point with band energies (4 atoms, 3,456 k-points, bands at 132 k-points, spin-polarised): 18 s on 4 vCPUs (Intel Xeon).", "Our DFT code, r²SCAN single point with density of states (4 atoms, 13×13×13 k-mesh, spin-polarised): 14 s on 4 vCPUs (Intel Xeon).", "Our DFT code, r²SCAN+SOC single point with density of states (4 atoms, 13×13×13 k-mesh): 20 s on 16 vCPUs (Intel Xeon).", "Together these used 69 vCPU-minutes."]}}